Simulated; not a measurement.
{"formula": "Ca4Ni3Cu", "space_group": "Pmm2", "property": "orbital make-up of the electronic states", "method": {"name": "r²SCAN, with Löwdin's projections of the states", "program": "our DFT code", "known_error": "In our tests on 61 crystals, our DFT code and VASP agreed within 0.05 eV on a centre and 1 point on a share nine times in ten, but another choice of orbitals often changes a share by 10 to 60% of itself, and typically moves a centre by 0.1 eV, or by 0.3 for an early metal's d and 0.7 for a metal's p."}, "notes": ["Our DFT code projects the states on free atoms' orbitals, made orthogonal by Löwdin's method, and our own script averages over energy, so counts and shares are approximate.", "A shell's centre is the mean energy of the middle 80% of its filled states, over all its element's atoms, and its marks are the means around their 10% and 90% points. Its count includes its share of the bonds, so a formally empty shell has one too.", "Energies are from the Fermi level, and states are counted down to −12 eV. A shell may have gaps between its marks, so its centre is a mean and needn't be a level. Weight in a distant band can pull a mark far out, and the centre too.", "Densities of states are of both spins, and are converged to about 5%, except beside narrow peaks and in dips. Those at the Fermi level are averaged over about 0.1 eV, so beside a steep edge they take in its tail.", "The rest of the states lies in shells that aren't named, such as most elements' outer s, or in no orbital, as between the atoms. Most metals' empty p shells aren't projected on, so their neighbours' counts and shares take in part of that weight.", "The empty d shell of Ca is projected on for the shares, and not for the counts.", "The d shell of Ca is wide enough to take in part of the neighbours' states, so its weight at the Fermi level can be too high."], "structure": {"cell": {"a": 4.062, "b": 4.207, "c": 10.39}, "sites": [["Ca", "1a", 0, 0, 0], ["Ca", "1b", 0, 0.5, 0.4993], ["Ca", "1c", 0.5, 0, 0.7097], ["Ca", "1d", 0.5, 0.5, 0.2195], ["Ni", "1a", 0, 0, 0.3112], ["Ni", "1b", 0, 0.5, 0.8025], ["Ni", "1c", 0.5, 0, 0.4037], ["Cu", "1d", 0.5, 0.5, 0.9128]], "relaxed_in": "r²SCAN", "starting_structure": "a calculated one from the Alexandria database"}, "values": {"filled_shells": {"Ni 3d": {"electrons_per_atom": 9.1, "centre_eV": -1.55, "lower_mark_eV": -2.7, "upper_mark_eV": -0.7}, "Cu 3d": {"electrons_per_atom": 9.8, "centre_eV": -3.17, "lower_mark_eV": -3.4, "upper_mark_eV": -2.3}}, "states_at_the_fermi_level_per_eV_per_atom": 0.55, "mean_states_per_eV_per_atom_in_ranges_from_the_fermi_level": {"−1.5 to 0 eV": 1.53, "−0.3 to 0 eV": 0.44, "0 to 0.3 eV": 0.57, "0 to 1.5 eV": 0.64}, "shares_at_the_fermi_level_percent": {"Ni 3d": 39, "Ca 3d": 23, "Cu 3d": 2, "the rest": 36}, "states_at_the_fermi_level_per_eV_per_atom_of_its_element": {"Ca 3d": 0.26, "Ni 3d": 0.57, "Cu 3d": 0.067}}, "ground_state": {"method": "r²SCAN", "program": "our DFT code", "energy_above_hull_meV_per_atom": 41, "magnetic_order": "none"}, "notes_on_the_results": {"notes": ["Within 1.5 eV of the Fermi level the density of states, per eV and atom and averaged over about 0.1 eV, is highest (2.90) at −1.40 eV. It stays above half of that from −1.78 to −0.88 eV, which reaches beyond those 1.5 eV. Within 1.5 eV of the Fermi level it is lowest (0.40) at −0.15 eV."]}, "run_times": {"this_property": ["Our DFT code, r²SCAN single point with density of states, 2 runs (8 atoms, 324 k-points, 1,792-point k-mesh for the density of states): 51 to 55 s each on 16 vCPUs (AMD EPYC).", "Of these, the runs added for the analysis of the shells (methods run: r²SCAN) used 15 vCPU-minutes.", "Of these, the runs added for the analysis of the Fermi level (methods run: r²SCAN) used 14 vCPU-minutes.", "A calculation may also rest on runs that weren't added for it."]}}